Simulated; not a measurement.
{"material": "amorphous SiO₂/largely crystalline HfO₂ with an oxide layer of 75% Ca and 25% P", "family": "dipole layers between amorphous silica and largely crystalline hafnia", "design": {"dopant": "P", "codopant": "Ca", "share": 75}, "added_cations_1e14_per_cm2": {"Ca": 5.44, "P": 1.81}, "method": "Learned potentials made this structure. NEP89 quenched the two films, and PET-MAD relaxed them, and then, with every mass set to 25 u, melted the middle of the stack at 5000 K, held it at 3200 K for 4.5 ps, cooled it to 1400 K in 9 ps and then to 100 K, and relaxed it. r²SCAN at 500 eV (PAW, Γ point, dipole correction) then relaxed it for up to 12 steps, towards 0.12 eV/Å. Atoms tagged 0 stayed where the potentials put them, and those tagged 2 moved as one body. The undoped stacks' and crystalline oxides' values were calculated beforehand in the DFT code, with the same PAW files. A threshold shift is the vacuum step of a blank, which is the same stack with a layer of HfO₂, less this stack's. In trials with P alone, no chain of bonds joined the silica to the hafnia in 3 of 16 cells. The shift of such a cell is that of two separate faces with the oxide between them, and not of a bonded gate stack.", "check_against_measurements": "This method missed its check: for six elements, differences between mean shifts were 0.32 V off, where 0.25 was allowed and predicting no change gives 0.44. That supports a large change's direction, and not its size. The other quantities are unchecked. No measured shift was compared for Ca. No measured shift was compared for P.", "limits": "There is no silicon channel, gate metal or fixed charge, and the layer was put at the interface by hand. The potentials have no explicit long-range electrostatics. PET-MAD's energies favour large dipoles more than r²SCAN's do, so it probably exaggerates differences between layers. The slab's free faces can set its gap. The melt's height is fixed by an assumed volume for each oxide, which the added thickness mostly repeats.", "note": "This is one small glass. Its step scatters from glass to glass by 0.6 to 1.2 V, depending on the layer, so only the mean of many is a prediction. A state's shares are as the DFT code divides it among the atoms, and another division would give other shares.", "zero_of_the_shifts": "The blank only adds HfO₂ to HfO₂, which should shift nothing, yet its vacuum step lies 0.26 ± 0.05 V from that of the stack with no layer, for an unknown cause. So the zero of these shifts is unsure by about that much, and those from the blank were mostly more negative than the measured ones.", "threshold_shift_of_all_cells_V": {"mean": -0.69, "standard_error": 0.088, "cells": 128, "mean_from_the_stack_with_no_layer": -0.425}, "r2SCAN": {"vacuum_step_hafnia_less_silica_eV": -1.476, "slab_gap_eV": 4.153, "highest_filled_state_shares": {"O": 0.92, "Si": 0.01, "Hf": 0.05, "P": 0.0, "Ca": 0.02}, "lowest_empty_state_shares": {"O": 0.4, "Si": 0.0, "Hf": 0.6, "P": 0.0, "Ca": 0.0}, "threshold_shift_V": 0.305, "largest_force_left_eV_per_angstrom": 0.111, "dopants": {"Ca": {"effective_coordination_number": 5.24, "oxygen_bond_angstrom": 2.349, "share_of_its_oxygens_on_Si": 0.36, "share_of_its_oxygens_on_Hf": 0.71}, "P": {"effective_coordination_number": 3.9, "oxygen_bond_angstrom": 1.547, "share_of_its_oxygens_on_Si": 0.12, "share_of_its_oxygens_on_Hf": 0.5}}, "Si_O_Si_bridges": 41, "oxygens_on_one_Si": 14, "O_O_bonds": 0}, "structure_from_the_learned_potentials": {"cell_angstrom": [10.5, 10.5, 29.0], "elements": "O O O O O Si Si O O O O O O O Si O O Si O O O Si Si Si Si O O Si O O O Si O Si O O O O O O O Si O O O Si O Si O O Si Si O O Si O Si O O Si Si O O O Si O Si O O Si O Si Hf Hf Hf Hf Hf O O O O Hf O O Hf O Hf Hf Hf O O O O Hf O Hf O O O O O O O O O O O O O O O Hf Hf O Hf O Hf O O O Hf O Hf O O O O Hf O Hf O Hf Hf Hf O O O O O O O O O Hf P O O O Ca Ca O O Ca O O Ca O O Ca Ca P O O", "tags": "1110111100111110000111101000101100000110110110000100000100101100011000012121212121222121221112221112222122112112122122121111221111112122122122111111111111111111111", "positions_angstrom": [[0.358, 9.389, 14.941], [2.612, 7.452, 10.289], [2.013, 4.27, 10.039], [6.349, 4.383, 5.751], [6.876, 9.172, 8.956], [3.546, 6.655, 11.361], [3.399, 3.787, 10.819], [4.955, 7.41, 11.741], [3.03, 7.819, 6.104], [0.044, 4.913, 8.482], [0.101, 0.332, 9.837], [8.325, 2.614, 12.125], [7.933, 0.561, 10.501], [4.157, 5.223, 10.825], [1.537, 8.885, 15.899], [4.617, 9.996, 6.272], [5.6, 1.878, 5.758], [1.66, 4.864, 8.538], [2.139, 3.711, 7.506], [2.698, 6.584, 12.703], [7.186, 8.606, 11.477], [7.63, 4.937, 16.227], [2.486, 8.834, 9.437], [7.954, 4.515, 6.016], [6.491, 7.136, 11.236], [3.749, 8.804, 8.453], [10.024, 2.492, 7.437], [2.183, 3.877, 5.885], [6.655, 2.753, 9.909], [4.959, 3.397, 7.831], [7.178, 6.027, 12.2], [8.005, 2.21, 10.635], [3.728, 3.622, 5.455], [8.817, 10.15, 6.152], [9.662, 0.844, 5.42], [1.021, 2.878, 5.29], [1.15, 9.013, 8.45], [5.578, 2.991, 13.165], [6.548, 6.738, 9.631], [2.187, 6.271, 7.943], [0.861, 1.394, 12.132], [1.009, 0.107, 11.168], [5.723, 0.973, 8.23], [9.22, 8.706, 9.914], [2.437, 10.049, 10.531], [6.803, 7.678, 8.303], [1.872, 5.429, 5.476], [10.202, 9.527, 8.934], [5.679, 7.827, 7.134], [0.419, 9.472, 12.183], [5.149, 3.364, 6.203], [10.038, 2.383, 5.809], [9.385, 9.998, 7.653], [8.171, 4.303, 7.631], [5.798, 0.552, 6.648], [4.106, 2.555, 10.043], [9.48, 3.697, 8.379], [8.848, 3.365, 5.269], [8.632, 5.142, 17.624], [4.233, 8.568, 6.938], [7.8, 9.482, 10.253], [9.197, 3.019, 9.81], [7.244, 10.468, 6.268], [8.555, 5.945, 5.499], [9.135, 7.288, 6.218], [8.03, 4.957, 14.637], [5.375, 2.375, 9.018], [8.223, 7.359, 7.577], [0.26, 7.228, 6.396], [1.817, 6.752, 6.432], [8.934, 8.699, 5.417], [8.252, 6.14, 13.464], [0.909, 1.288, 23.294], [7.789, 2.692, 18.271], [3.504, 3.038, 22.209], [0.056, 8.428, 19.612], [8.752, 6.538, 22.186], [0.852, 6.588, 19.407], [2.387, 4.786, 21.914], [6.849, 0.993, 18.999], [7.632, 4.789, 21.902], [2.758, 10.01, 18.209], [4.875, 3.042, 23.683], [7.317, 10.032, 23.72], [6.169, 1.286, 23.306], [5.952, 6.254, 19.156], [3.505, 6.54, 22.207], [7.06, 9.287, 14.818], [8.75, 10.038, 22.185], [2.061, 3.035, 23.731], [9.074, 1.219, 17.759], [1.193, 3.597, 19.791], [3.71, 2.026, 14.501], [6.169, 4.788, 23.303], [10.119, 3.037, 23.661], [0.913, 4.785, 23.296], [3.78, 2.926, 20.166], [6.415, 0.726, 15.538], [0.766, 4.434, 17.614], [4.914, 1.294, 21.724], [4.914, 8.288, 21.723], [7.318, 6.538, 23.717], [2.06, 6.538, 23.723], [1.355, 9.973, 19.642], [7.633, 8.287, 21.899], [10.161, 1.291, 21.705], [5.989, 3.334, 19.024], [4.326, 0.825, 17.664], [10.162, 8.292, 21.706], [3.64, 6.49, 20.122], [4.042, 10.083, 19.973], [6.171, 8.285, 23.301], [4.983, 1.441, 19.529], [7.317, 3.039, 23.719], [0.913, 8.289, 23.294], [7.244, 3.382, 16.437], [3.502, 10.041, 22.206], [4.873, 10.041, 23.678], [9.964, 2.183, 14.34], [2.058, 10.038, 23.727], [10.208, 0.394, 13.712], [8.758, 6.479, 19.992], [8.091, 10.028, 18.256], [3.761, 8.297, 18.04], [10.12, 6.539, 23.661], [4.873, 6.539, 23.683], [4.013, 4.567, 14.429], [7.588, 7.031, 18.171], [2.636, 10.103, 16.07], [4.914, 8.054, 19.639], [7.372, 8.872, 16.708], [4.652, 4.734, 19.63], [8.75, 3.039, 22.186], [10.088, 5.004, 19.438], [2.386, 1.29, 21.911], [10.162, 4.786, 21.708], [8.307, 10.466, 13.779], [2.388, 8.292, 21.913], [4.912, 4.792, 21.723], [6.717, 8.688, 19.147], [10.117, 10.044, 23.66], [7.633, 1.287, 21.908], [9.246, 8.267, 18.126], [4.496, 0.507, 15.57], [4.192, 3.278, 13.658], [9.111, 9.979, 20.037], [3.134, 4.402, 18.201], [9.751, 5.859, 12.957], [0.146, 1.402, 19.557], [0.737, 7.506, 13.244], [2.134, 7.474, 15.381], [6.656, 6.179, 16.526], [10.383, 3.486, 12.551], [1.198, 8.691, 17.49], [1.904, 2.081, 17.983], [7.558, 2.335, 14.235], [8.939, 3.245, 19.834], [5.02, 9.197, 14.689], [2.199, 6.52, 17.615], [4.151, 6.867, 14.384], [1.813, 3.547, 18.359], [7.904, 7.559, 14.155], [3.142, 3.334, 12.385]]}, "structure_after_r2SCAN": {"cell_angstrom": [10.5, 10.5, 29.0], "elements": "O O O O O Si Si O O O O O O O Si O O Si O O O Si Si Si Si O O Si O O O Si O Si O O O O O O O Si O O O Si O Si O O Si Si O O Si O Si O O Si Si O O O Si O Si O O Si O Si Hf Hf Hf Hf Hf O O O O Hf O O Hf O Hf Hf Hf O O O O Hf O Hf O O O O O O O O O O O O O O O Hf Hf O Hf O Hf O O O Hf O Hf O O O O Hf O Hf O Hf Hf Hf O O O O O O O O O Hf P O O O Ca Ca O O Ca O O Ca O O Ca Ca P O O", "tags": "1110111100111110000111101000101100000110110110000100000100101100011000012121212121222121221112221112222122112112122122121111221111112122122122111111111111111111111", "positions_angstrom": [[0.112, 9.353, 14.728], [2.573, 7.518, 10.325], [1.997, 4.278, 10.031], [6.349, 4.383, 5.751], [6.884, 9.175, 8.941], [3.54, 6.666, 11.33], [3.397, 3.818, 10.776], [4.94, 7.426, 11.7], [3.03, 7.819, 6.104], [0.044, 4.913, 8.482], [0.098, 0.369, 9.776], [8.344, 2.588, 12.115], [7.94, 0.56, 10.485], [4.149, 5.258, 10.728], [1.288, 8.868, 15.687], [4.617, 9.996, 6.272], [5.6, 1.878, 5.758], [1.66, 4.864, 8.538], [2.139, 3.711, 7.506], [2.705, 6.515, 12.668], [7.155, 8.612, 11.45], [7.337, 4.929, 16.003], [2.486, 8.878, 9.429], [7.954, 4.515, 6.016], [6.462, 7.142, 11.188], [3.749, 8.804, 8.453], [10.024, 2.492, 7.437], [2.183, 3.877, 5.885], [6.639, 2.741, 9.922], [4.959, 3.397, 7.831], [7.172, 6.006, 12.086], [8.005, 2.208, 10.62], [3.728, 3.622, 5.455], [8.817, 10.15, 6.152], [9.662, 0.844, 5.42], [1.021, 2.878, 5.29], [1.15, 9.013, 8.45], [5.522, 3.032, 13.093], [6.513, 6.733, 9.598], [2.187, 6.271, 7.943], [0.829, 1.466, 12.052], [1.032, 0.188, 11.091], [5.723, 0.973, 8.23], [9.223, 8.712, 9.922], [2.468, 10.148, 10.461], [6.803, 7.678, 8.303], [1.872, 5.429, 5.476], [10.202, 9.527, 8.934], [5.679, 7.827, 7.134], [0.45, 9.522, 12.067], [5.149, 3.364, 6.203], [10.038, 2.383, 5.809], [9.385, 9.998, 7.653], [8.171, 4.303, 7.631], [5.798, 0.552, 6.648], [4.092, 2.562, 10.031], [9.48, 3.697, 8.379], [8.848, 3.365, 5.269], [8.279, 5.151, 17.406], [4.233, 8.568, 6.938], [7.797, 9.486, 10.239], [9.184, 3.019, 9.799], [7.244, 10.468, 6.268], [8.555, 5.945, 5.499], [9.135, 7.288, 6.218], [7.936, 4.941, 14.488], [5.368, 2.373, 9.017], [8.223, 7.359, 7.577], [0.26, 7.228, 6.396], [1.817, 6.752, 6.432], [8.934, 8.699, 5.417], [8.218, 6.137, 13.357], [0.507, 1.293, 23.019], [7.417, 2.685, 18.041], [3.101, 3.043, 21.934], [-0.298, 8.469, 19.359], [8.35, 6.543, 21.911], [0.456, 6.605, 19.177], [1.985, 4.792, 21.639], [6.494, 0.994, 18.772], [7.23, 4.794, 21.627], [2.423, 10.052, 17.974], [4.472, 3.047, 23.408], [6.914, 10.038, 23.444], [5.766, 1.292, 23.031], [5.551, 6.264, 18.834], [3.102, 6.545, 21.932], [6.883, 9.262, 14.58], [8.348, 10.043, 21.91], [1.658, 3.041, 23.456], [8.7, 1.231, 17.497], [0.816, 3.604, 19.504], [3.629, 1.998, 14.352], [5.767, 4.793, 23.028], [9.716, 3.043, 23.386], [0.511, 4.791, 23.021], [3.387, 2.936, 19.892], [6.236, 0.662, 15.43], [0.395, 4.454, 17.338], [4.511, 1.299, 21.449], [4.512, 8.293, 21.448], [6.915, 6.543, 23.442], [1.657, 6.544, 23.448], [0.994, 10.021, 19.391], [7.231, 8.292, 21.624], [9.758, 1.296, 21.43], [5.618, 3.329, 18.799], [4.024, 0.827, 17.438], [9.759, 8.297, 21.431], [3.251, 6.492, 19.834], [3.664, 10.088, 19.722], [5.768, 8.291, 23.026], [4.635, 1.463, 19.296], [6.915, 3.044, 23.444], [0.51, 8.294, 23.019], [6.906, 3.388, 16.207], [3.1, 10.046, 21.931], [4.471, 10.046, 23.403], [9.898, 2.13, 14.32], [1.656, 10.044, 23.452], [10.056, 0.405, 13.534], [8.348, 6.468, 19.729], [7.717, 10.034, 17.992], [3.432, 8.326, 17.771], [9.717, 6.544, 23.386], [4.471, 6.545, 23.408], [3.952, 4.522, 14.447], [7.221, 7.048, 17.9], [2.399, 10.074, 15.822], [4.552, 8.054, 19.372], [7.054, 8.797, 16.473], [4.267, 4.736, 19.352], [8.348, 3.044, 21.911], [9.705, 5.022, 19.172], [1.983, 1.296, 21.636], [9.759, 4.792, 21.433], [8.144, 10.496, 13.623], [1.986, 8.297, 21.638], [4.509, 4.798, 21.448], [6.353, 8.689, 18.89], [9.715, 10.049, 23.385], [7.23, 1.293, 21.633], [8.902, 8.276, 17.888], [4.311, 0.438, 15.389], [4.137, 3.287, 13.601], [8.74, 9.993, 19.766], [2.762, 4.398, 17.916], [9.728, 5.855, 12.89], [-0.232, 1.428, 19.288], [0.719, 7.503, 13.034], [1.9, 7.452, 15.208], [6.322, 6.16, 16.213], [10.364, 3.523, 12.622], [0.886, 8.714, 17.265], [1.532, 2.086, 17.698], [7.449, 2.273, 14.156], [8.562, 3.244, 19.591], [4.857, 9.159, 14.463], [1.853, 6.531, 17.435], [4.052, 6.815, 14.436], [1.433, 3.551, 18.07], [7.864, 7.559, 14.031], [3.11, 3.408, 12.338]]}, "run_times": ["melt and quench of 2 cells with the learned potential PET-MAD, 64 runs (163 atoms): 2,156 to 5,299 s each on 4 vCPUs (AMD EPYC, Intel Xeon).", "r²SCAN relaxation, 128 runs (163 atoms): 114 to 1,486 s each on 16 vCPUs (AMD EPYC, Intel Xeon).", "HSE06 single point, 4 runs (163 atoms): 415 to 686 s each on 16 vCPUs (AMD EPYC, Intel Xeon)."]}